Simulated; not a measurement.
{"property": "adsorption energy beyond DFT", "adsorbate": "SiCl4", "adsorbate_name": "silicon tetrachloride", "adsorbate_formula": "Cl4Si", "surface": "a free monolayer of h-BN", "series": ["Adsorption of the chlorosilanes on a free monolayer of h-BN, changing the number of Cl", "Adsorption of the methylchlorosilanes on a free monolayer of h-BN, changing the number of Cl", "Adsorption of the compounds SiX4 on a free monolayer of h-BN, changing the ligands", "Adsorption of the compounds MCl4 on a free monolayer of h-BN, changing the central atom M", "Adsorption of SiCl4 on layered materials, changing the material"], "definition": "The energy of the slab with one adsorbate, less those of the relaxed clean slab and the free adsorbate, so that a negative one means binding. It has no zero-point, thermal or spin–orbit term.", "slab": "The sheet has the bulk crystal's lattice, and one atom is held so that it can't drift. Its cell has 25 B and 25 N, and one adsorbate on one side, which is 0.74 per nm².", "structures": "A value beyond DFT is from single points on r²SCAN+rVV10's lattice and structures, and not at its own minimum. The structure with the adsorbate is the lowest found in which it stays whole, from poses that learned potentials proposed. No atom of it is within bonding distance of the surface, and it has no ordinary hydrogen bond.", "methods": {"RPA": "Exact exchange and the RPA's correlation on PBEsol's orbitals, with PAW, cutoffs of 570 eV for the orbitals and 200 eV for the response, and the DFT code's own corrections for that cutoff and for the mesh. It takes the whole slab, without spin, in a cell 18 Å high, with the Γ point, and the free adsorbate in a box. rSE adds renormalised single excitations.", "CCSD(T)-corrected": "The slab's value in RPA+rSE, plus CCSD(T)'s less RPA+rSE's on the slab's atoms that lie round the adsorbate, which are cut alike from the clean slab. With H on their 14 cut bonds they make the cluster H14B10N8. CCSD(T) is MP2, extrapolated from triple- and quadruple-zeta sets with half of the counterpoise correction, plus its difference from MP2 in the smaller set, with frozen cores, frozen natural orbitals and a tolerance of 1 meV. The sets are correlation-consistent, with diffuse functions on Cl and N. The cluster's RPA is extrapolated like its MP2, and its functionals take the larger set.", "the functionals": "Plane-wave PAW DFT, with a dipole correction and Gaussian smearing of 0.01 eV, extrapolated to none. r²SCAN+rVV10 relaxed the slabs at a cutoff of 570 eV with the Γ point. rev-vdW-DF2, RPBE-D3, HSE06-D3 and ωB97M-V are self-consistent single points on those structures, at 510 eV (570 for ωB97M-V). D3 is the dftd3 library's, with zero damping for RPBE and Becke–Johnson damping for HSE06. The free adsorbate is in a box, at Γ. The DFT code's cutoffs are the middle of a smooth edge, and its single points have its search for lower electronic states. The slab's runs have no spin, and that with the adsorbate was tested for a magnetic state."}, "known_errors": {"beyond DFT": "This sort of face and adsorbate is unchecked against measurements. In tests of convergence alone, a finer mesh or a higher response cutoff moved the RPA by 0.01 eV (1%) on average. A larger cluster moved the corrected value by 0.01 eV (1%). It also keeps the difference between RPA+rSE in plane waves and in Gaussians, which was 0.02 eV (2%) on average and 0.09 eV at most.", "the functionals": "Against 9 measured energies of hydrocarbons, N₂ and CO on graphite or graphene, r²SCAN+rVV10 passed our check. It missed them by 0.01 eV on average (3% of their mean), and changes between like cases by 0.02 eV (7%). The other methods' errors in the energies were 6% in rev-vdW-DF2 and 6% in RPBE-D3. None of those adsorbates had Cl or Si, so this case counts as unchecked. In 76 adsorptions of molecules on silicon and, less often, its oxide and nitride, mostly weak ones, the mean differences from our values corrected to CCSD(T) were 8% (0.05 eV) for r²SCAN+rVV10, 10% for rev-vdW-DF2, 12% for ωB97M-V, 15% for RPBE-D3 and 17% for HSE06-D3. In 70 random cases, two searches that were at least as thorough as this one differed by over 0.05 eV in five (by up to 1.2 eV, or about 50%), and in a sixth only one of them found a minimum with the molecule whole. So a lower structure is missed in a few per cent or more. In 25 cases, 1.3 to 2 times the area moved the energy by 0.02 eV on average (1%), and 0.19 at most. In 27 cases on nine crystalline faces, a slab half as thick again moved it by 0.01 eV on average (1%) and 0.08 at most, but on rutile TiO₂(110) the thickness moved it by up to 0.3 eV (12%)."}, "adsorption_energy_eV": {"CCSD(T)-corrected": -0.34, "RPA+rSE": -0.34, "RPA": -0.29, "r²SCAN+rVV10": -0.36, "rev-vdW-DF2": -0.35, "RPBE-D3": -0.34, "HSE06-D3": -0.44, "ωB97M-V": -0.43}, "agreement": "All the methods agree on the sign.", "by_how_much_each_binds_more_than_that_CCSD(T)_value_percent": {"RPA+rSE": 0, "RPA": -15, "r²SCAN+rVV10": 6, "rev-vdW-DF2": 3, "RPBE-D3": 0, "HSE06-D3": 29, "ωB97M-V": 26}, "parts_of_RPA+rSE_eV": {"without_correlation": 0.31, "RPA_correlation": -0.6, "single_excitations": -0.05}, "the_cluster": {"adsorption_energy_on_it_alone_eV": {"r²SCAN+rVV10": -0.26, "ωB97M-V": -0.3, "Hartree–Fock": 0.24, "MP2": -0.32, "RPA": -0.2, "RPA+rSE": -0.25, "CCSD(T)": -0.25}, "the_slab's_CCSD(T)_value_with_r²SCAN+rVV10_in_place_of_RPA+rSE_eV": -0.35, "whole_counterpoise_correction_of_extrapolated_MP2_eV": 0.003, "largest_T1_diagnostic": 0.013, "structure": {"about": "In Å, with z along the outward normal. The cluster's last 14 H are its caps.", "adsorbate": ["Si 0.00 0.00 0.00", "Cl 1.67 0.93 -0.67", "Cl -0.01 0.00 2.02", "Cl -1.63 0.98 -0.68", "Cl -0.03 -1.91 -0.68"], "cluster": ["B 3.73 2.21 -4.01", "B -2.52 0.05 -4.02", "B -3.77 2.21 -4.01", "B -0.02 -4.28 -4.02", "B -1.27 -2.12 -4.03", "B -0.02 0.05 -4.04", "B -1.27 2.21 -4.02", "B 1.23 -2.12 -4.03", "B 2.48 0.05 -4.02", "B 1.23 2.21 -4.02", "N -2.52 -2.84 -4.01", "N -1.27 -0.68 -4.03", "N -2.52 1.49 -4.03", "N -0.02 -2.84 -4.04", "N 1.23 -0.68 -4.03", "N -0.02 1.49 -4.03", "N 3.73 -0.67 -4.01", "N 2.48 1.49 -4.03", "H 4.76 1.62 -4.00", "H 3.73 3.40 -4.00", "H -3.55 -0.55 -4.01", "H -4.80 1.62 -4.00", "H -3.77 3.40 -4.00", "H -1.05 -4.88 -4.01", "H 1.01 -4.88 -4.01", "H -1.27 3.40 -4.01", "H 2.26 -2.71 -4.01", "H 1.23 3.40 -4.01", "H -2.52 -3.85 -4.00", "H -3.40 -2.34 -4.00", "H 4.61 -0.17 -4.00", "H 3.73 -1.68 -4.00"]}}, "run_times": ["r²SCAN+rVV10 and ωB97M-V on capped clusters or the free adsorbate, in a quadruple-zeta basis, in the DFT code (37 atoms): 11 s on one H200.", "r²SCAN+rVV10 and ωB97M-V on capped clusters or the free adsorbate, in a quadruple-zeta basis, in the DFT code (5 atoms): 4 s on 16 vCPUs (AMD EPYC).", "MP2 on capped clusters or the adsorbate, in triple- and quadruple-zeta bases, in the DFT code (37 atoms): 88 s on one H200.", "MP2 on capped clusters or the adsorbate, in triple- and quadruple-zeta bases, in the DFT code (5 atoms): 5 s on 16 vCPUs (AMD EPYC).", "the RPA on PBEsol's orbitals, for capped clusters or the adsorbate, in triple- and quadruple-zeta bases, in the DFT code (37 atoms): 91 s on one H200.", "the RPA on PBEsol's orbitals, for capped clusters or the adsorbate, in triple- and quadruple-zeta bases, in the DFT code (5 atoms): 8 s on 16 vCPUs (AMD EPYC).", "CCSD(T) on capped clusters or the free adsorbate, in a triple-zeta basis, in the DFT code (37 atoms): 25 s on one H200.", "CCSD(T) on capped clusters or the free adsorbate, in a triple-zeta basis, in the DFT code (5 atoms): 9 s on 16 vCPUs (AMD EPYC).", "the RPA on PBEsol's orbitals, in the DFT code, 2 runs (50 to 55 atoms): 23 to 30 s each on one H200.", "the RPA on PBEsol's orbitals, for the free adsorbate, in the DFT code (5 atoms): 21 s on one H100."]}